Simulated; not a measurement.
{"subject": "A step of wet etching: the Si–O bond of Si(OH)₂–O in the ring Si(OH)₂O(SiH₂O)₂, attacked in water by HF with H₃O⁺, with 3 further water molecules", "context": "The cluster is a free molecule that stands for one site of strained SiO₂, with no lattice to hold it. The etchant is met in acidified HF. Clusters and etchants are crossed systematically, so this needn't be a workable etch, and one step's rate isn't a film's etch rate.", "cluster_smiles": "O[Si:1]1(O)O[SiH2]O[SiH2][O:2]1", "etchant_smiles": "[FH:3].[OH3+]", "numbered_atoms": "1 is the centre, 2 leaves it, and 3 or an atom like it attacks. Protons on N, O, S and halogens are free to move, so the names are of the starting forms.", "total_charge": 1, "method": {"search": "A learned potential (OrbMol-v2), with a correction for the solvent that we fitted to DFT, searched at random for the complexes, intermediates and saddles, with protons passing directly or by way of the other molecules. It kept only paths on which the named etchant breaks the named bond, though a water may bind the centre too, and which leave the cluster's other bonds whole. So an attack by another of the molecules, on another bond or on a capping group may be faster. Most of that search ran on a quicker network that we taught to copy the potential, which then refined the lowest. All structures are closed shells, so no path by way of radicals, or of the solid's own electrons and holes, was searched.", "structures_and_vibrations": "B3LYP-D4 in PySCF, in a C-PCM continuum of water with SMD's radii (but at least 2 Å for metals), then converged the lowest candidates, followed each saddle downhill to both its ends by relaxations in short steps, and gave the vibrations, by differences of its forces. Its basis is def2-SVP on H to F, and def2-TZVP on heavier atoms without the main groups' f functions, with diffuse functions on N, chalcogens and halogens. Every structure, vibration and energy here is from DFT or beyond. ", "energies": "Final energies are single points by PySCF, in the def2-TZVPD basis with density fitting, in SMD's continuum of water at 25 °C, with SMD18's radii for Br and I and at least 2 Å for each metal. Elements past Kr have def2's scalar-relativistic core potentials, and there is no other relativity, no spin–orbit coupling and no counterpoise correction. The second continuum is C-PCM, with 1.2 times the van der Waals radii (1.32 Å for H, and at least 2.4 Å for metals) and no surface tensions. The values in a vacuum are on the same structures. There most ions with two or more negative charges don't bind their last electrons, which only the basis holds in. CCSD(T) is a composite estimate of its basis limit in a vacuum, with ωB97M-V's solvation energy added: Hartree–Fock in quadruple zeta, MP2's correlation extrapolated from triple and quadruple zeta (both by PySCF), and Psi4's DLPNO-CCSD(T) less its local MP2 in triple zeta, with its normal cut-offs, but for a tight one on pairs and looser ones on triples. The bases are jun-cc-pV(n+d)Z for H, B to F and Al to Cl, cc-pwCVnZ for the d block, and aug-cc-pwCVnZ less its highest diffuse shell for the heavier p block, with core potentials from Cu on. The d block's outer cores and the heavier p block's d shells are correlated, and other cores are frozen. On 14 small reactions of ours, the local approximation was 0.014 eV (0.6% of their mean size) from canonical CCSD(T) on average, and at most 0.04 eV (3%), and bound every complex a little too weakly.", "charges_and_bond_orders": "Charges, Wiberg's bond orders (both in intrinsic atomic orbitals) and frontier levels are ωB97M-V's in SMD. Atoms are numbered by their lines in that point's own structure, and angles are in degrees.", "free_energies": "A free energy adds to each method's energy the zero-point and thermal terms of a rigid rotor and harmonic oscillator, with Grimme's free-rotor entropy for soft modes, at 1 mol/L. Each state is the lowest arrangement that was found for it, with no symmetry number or entropy of conformers, so values are for one bond. Changes of conformer and of hydrogen bonds, the moves of protons away from an intermediate's centre or within the reactants' and products' complexes, and a metal's uptake of water are all taken to be fast.", "barriers_and_rates": "The barrier is the largest rise in free energy along the path, from the separate reactants, their complex, or any intermediate that is reached before that rise's top. B3LYP-D4, with estimated thermal terms, judges which minima off the path are so reached. But where such a minimum seemed deep enough to raise the barrier, and its way in lay within about 30 kJ/mol of that top, ωB97M-V at 25 °C settles it for all methods. Every method's barrier is along the path that is lowest by ωB97M-V, which needn't be its own lowest. Rates are Eyring's, with no tunnelling or recrossing. The continuum is that of pure water at 25 °C at every temperature, which is a rough stand-in for a hot or concentrated bath, and its own entropy is counted in the energy. Bringing molecules together costs a gas's entropy here, so a barrier from the separate reactants probably grows too fast with temperature, by roughly 15 kJ/mol in 100 K, and these rates give no reliable activation energy."}, "known_errors": "These calculations missed their check against measurements, in every method. On 31 measured rates of molecules in water, ωB97M-V's barriers are 13 kJ/mol (17%) off on average, which is over a hundredfold in rate. It orders 49 of 53 clearly different pairs of molecules' rates rightly, but its differences are about as far off as the measured ones are large. Against 19 etch rates of Si, Ge and their compounds, each taken as one site's barrier, it's 27 kJ/mol (30%) off, and orders only 16 of 21 clear pairs rightly, so it doesn't predict selectivities. Its 22 activation energies are 30 kJ/mol (51%) too low on average. No molecule tested an oxidation, fluoride's attack on Si, or any bond of Si or Ge but Si–O, and nothing tested HfO₂, ZrO₂, a low-k film or any III–V compound but AlN. For Si–O bonds, ωB97M-V's barriers are 13 kJ/mol (19%) too high on average for four methylsiloxanes with H₃O⁺ and OH⁻, but 30 (30%) too low against six etch rates of silica. In our own tests, three new searches in place of the one, with an earlier and less thorough way of following them up, moved 102 barriers by 4 kJ/mol (6%) on average, 13 of them by over 10, and by at most 26. Converging and vibrating the structures again in a triple-zeta basis on every atom moved 21 smaller cases' barriers by 1.2 kJ/mol (1.4%) on average, and by at most 4. The forces leave out the grid's response. Adding it, on a finer grid, moved 34 structures' free energies by 0.3 kJ/mol on average (0.4% of a typical barrier), and by at most 3.", "separate_reactants": {"about": "The zero of every level is the cluster alone at 1 mol/L, and the etchant together with its waters at 1 mol/L, each in the continuum. That leaves out the coming together of HF and H₃O⁺ from a dilute bath, whose free energy is +21 kJ/mol by ωB97M-V at 1 mol/L, from three waters round each.", "cluster": {"centre": "Si2", "centre's_charge": 1.96, "centre's_neighbours": [{"atoms": "Si2–O8", "group": "O(Si), which leaves", "length_ang": 1.639, "bond_order": 0.71, "charge": -1.02, "hydrogen_bonds_accepted": 0}, {"atoms": "Si2–O1", "group": "OH", "length_ang": 1.625, "bond_order": 0.77, "charge": -0.91, "hydrogen_bonds_accepted": 0, "angle_from_the_leaving_atom": 112}, {"atoms": "Si2–O3", "group": "OH", "length_ang": 1.625, "bond_order": 0.77, "charge": -0.91, "hydrogen_bonds_accepted": 0, "angle_from_the_leaving_atom": 112}, {"atoms": "Si2–O4", "group": "O(Si)", "length_ang": 1.639, "bond_order": 0.71, "charge": -1.02, "hydrogen_bonds_accepted": 0, "angle_from_the_leaving_atom": 106}], "highest_filled_eV": -10.869, "lowest_empty_eV": 0.649}, "etchant_with_its_waters": {"molecules": "HF + H₃O⁺ + 3 H₂O", "highest_filled_eV": -12.274, "imaginary_modes_counted_as_real_per_cm": ["30i"]}}, "mechanism": "associative: the centre takes a new group, and the bond breaks afterwards", "lowest_path_found": [{"point": "the reactants' complex", "molecules": "Si₃H₆O₅ + F⁻ + 2 H₃O⁺ + 2 H₂O", "free_energy_at_25_C_kJ_per_mol": {"ωB97M-V": 30.2, "PBE0-D3(BJ)": 24.4, "r²SCAN-D4": 24.2, "LC-ωPBE-D3(BJ)": 30.9, "ωB97M-V in C-PCM": 34.4}, "energy_without_thermal_terms_by_ωB97M-V_kJ_per_mol": -36.7, "centre": "Si2", "centre's_charge": 1.95, "centre's_neighbours": [{"atoms": "Si2–O8", "group": "O(Si), which leaves", "length_ang": 1.626, "bond_order": 0.74, "charge": -1.01, "hydrogen_bonds_accepted": 0}, {"atoms": "Si2–O1", "group": "OH", "length_ang": 1.644, "bond_order": 0.71, "charge": -0.86, "hydrogen_bonds_accepted": 1, "angle_from_the_leaving_atom": 111}, {"atoms": "Si2–O3", "group": "OH", "length_ang": 1.608, "bond_order": 0.82, "charge": -0.92, "hydrogen_bonds_accepted": 0, "angle_from_the_leaving_atom": 110}, {"atoms": "Si2–O4", "group": "O(Si)", "length_ang": 1.654, "bond_order": 0.68, "charge": -1.01, "hydrogen_bonds_accepted": 1, "angle_from_the_leaving_atom": 107}]}, {"point": "saddle 1", "what": "Between the two ends of its descents, Si2–F9 forms and H20 moves from F9 to O11.", "unstable_mode_per_cm": "176i", "that_mode_mostly_changes": ["Si2–F9", "F9–H20"], "free_energy_at_25_C_kJ_per_mol": {"ωB97M-V": 61.9, "PBE0-D3(BJ)": 65.1, "r²SCAN-D4": 60.9, "LC-ωPBE-D3(BJ)": 65.5, "ωB97M-V in C-PCM": 75.3}, "energy_without_thermal_terms_by_ωB97M-V_kJ_per_mol": -14.8, "centre": "Si2", "centre's_charge": 1.91, "centre's_neighbours": [{"atoms": "Si2–O8", "group": "O(Si), which leaves", "length_ang": 1.653, "bond_order": 0.68, "charge": -1.01, "hydrogen_bonds_accepted": 0}, {"atoms": "Si2–O1", "group": "OH", "length_ang": 1.673, "bond_order": 0.67, "charge": -0.86, "hydrogen_bonds_accepted": 1, "angle_from_the_leaving_atom": 115}, {"atoms": "Si2–O3", "group": "OH", "length_ang": 1.642, "bond_order": 0.76, "charge": -0.9, "hydrogen_bonds_accepted": 0, "angle_from_the_leaving_atom": 119}, {"atoms": "Si2–O4", "group": "O(Si)", "length_ang": 1.682, "bond_order": 0.63, "charge": -1.03, "hydrogen_bonds_accepted": 0, "angle_from_the_leaving_atom": 100}, {"atoms": "Si2–F9", "group": "F", "length_ang": 2.099, "bond_order": 0.25, "charge": -0.6, "hydrogen_bonds_accepted": 1, "angle_from_the_leaving_atom": 83}], "other_changing_bonds": [{"atoms": "F9–H20", "length_ang": 1.278, "bond_order": 0.29}, {"atoms": "O11–H20", "length_ang": 1.098, "bond_order": 0.53}]}, {"point": "intermediate 1", "what": "an adduct", "molecules": "Si₃H₆O₅F⁻ + 2 H₃O⁺ + 2 H₂O", "free_energy_at_25_C_kJ_per_mol": {"ωB97M-V": 49.0, "PBE0-D3(BJ)": 49.7, "r²SCAN-D4": 44.4, "LC-ωPBE-D3(BJ)": 51.0, "ωB97M-V in C-PCM": 60.4}, "energy_without_thermal_terms_by_ωB97M-V_kJ_per_mol": -28.3, "centre": "Si2", "centre's_charge": 1.92, "centre's_neighbours": [{"atoms": "Si2–O8", "group": "O(Si), which leaves", "length_ang": 1.779, "bond_order": 0.51, "charge": -1.0, "hydrogen_bonds_accepted": 1}, {"atoms": "Si2–O1", "group": "OH", "length_ang": 1.705, "bond_order": 0.62, "charge": -0.81, "hydrogen_bonds_accepted": 1, "angle_from_the_leaving_atom": 87}, {"atoms": "Si2–O3", "group": "OH", "length_ang": 1.682, "bond_order": 0.69, "charge": -0.87, "hydrogen_bonds_accepted": 1, "angle_from_the_leaving_atom": 90}, {"atoms": "Si2–O4", "group": "O(Si)", "length_ang": 1.66, "bond_order": 0.68, "charge": -1.02, "hydrogen_bonds_accepted": 0, "angle_from_the_leaving_atom": 95}, {"atoms": "Si2–F9", "group": "F", "length_ang": 1.719, "bond_order": 0.5, "charge": -0.65, "hydrogen_bonds_accepted": 0, "angle_from_the_leaving_atom": 174}]}, {"point": "saddle 2", "what": "Between the two ends of its descents, H20 moves from O10 to O8.", "unstable_mode_per_cm": "604i", "that_mode_mostly_changes": ["O10–H20", "O8–H20"], "free_energy_at_25_C_kJ_per_mol": {"ωB97M-V": 49.8, "PBE0-D3(BJ)": 52.8, "r²SCAN-D4": 46.1, "LC-ωPBE-D3(BJ)": 54.8, "ωB97M-V in C-PCM": 62.5}, "energy_without_thermal_terms_by_ωB97M-V_kJ_per_mol": -26.9, "centre": "Si2", "centre's_charge": 1.92, "centre's_neighbours": [{"atoms": "Si2–O8", "group": "OH(Si), which leaves", "length_ang": 1.886, "bond_order": 0.41, "charge": -0.91, "hydrogen_bonds_accepted": 0}, {"atoms": "Si2–O1", "group": "OH", "length_ang": 1.688, "bond_order": 0.66, "charge": -0.85, "hydrogen_bonds_accepted": 1, "angle_from_the_leaving_atom": 86}, {"atoms": "Si2–O3", "group": "OH", "length_ang": 1.67, "bond_order": 0.7, "charge": -0.88, "hydrogen_bonds_accepted": 1, "angle_from_the_leaving_atom": 87}, {"atoms": "Si2–O4", "group": "O(Si)", "length_ang": 1.65, "bond_order": 0.69, "charge": -1.01, "hydrogen_bonds_accepted": 0, "angle_from_the_leaving_atom": 91}, {"atoms": "Si2–F9", "group": "F", "length_ang": 1.696, "bond_order": 0.52, "charge": -0.64, "hydrogen_bonds_accepted": 0, "angle_from_the_leaving_atom": 176}], "other_changing_bonds": [{"atoms": "O8–H20", "length_ang": 1.196, "bond_order": 0.42}, {"atoms": "O10–H20", "length_ang": 1.233, "bond_order": 0.4}]}, {"point": "intermediate 2", "what": "an adduct", "molecules": "Si₃H₇O₅F + H₃O⁺ + 3 H₂O", "free_energy_at_25_C_kJ_per_mol": {"ωB97M-V": 38.4, "PBE0-D3(BJ)": 47.8, "r²SCAN-D4": 42.7, "LC-ωPBE-D3(BJ)": 47.0, "ωB97M-V in C-PCM": 40.6}, "energy_without_thermal_terms_by_ωB97M-V_kJ_per_mol": -36.4, "centre": "Si2", "centre's_charge": 1.94, "centre's_neighbours": [{"atoms": "Si2–O8", "group": "OH(Si), which leaves", "length_ang": 2.048, "bond_order": 0.3, "charge": -0.85, "hydrogen_bonds_accepted": 0}, {"atoms": "Si2–O1", "group": "OH", "length_ang": 1.673, "bond_order": 0.67, "charge": -0.85, "hydrogen_bonds_accepted": 1, "angle_from_the_leaving_atom": 83}, {"atoms": "Si2–O3", "group": "OH", "length_ang": 1.646, "bond_order": 0.75, "charge": -0.91, "hydrogen_bonds_accepted": 0, "angle_from_the_leaving_atom": 82}, {"atoms": "Si2–O4", "group": "O(Si)", "length_ang": 1.635, "bond_order": 0.71, "charge": -1.02, "hydrogen_bonds_accepted": 0, "angle_from_the_leaving_atom": 88}, {"atoms": "Si2–F9", "group": "F", "length_ang": 1.669, "bond_order": 0.55, "charge": -0.63, "hydrogen_bonds_accepted": 0, "angle_from_the_leaving_atom": 176}]}, {"point": "saddle 3", "what": "Between the two ends of its descents, Si2–O8 breaks.", "unstable_mode_per_cm": "92i", "that_mode_mostly_changes": ["Si2–O8"], "free_energy_at_25_C_kJ_per_mol": {"ωB97M-V": 38.2, "PBE0-D3(BJ)": 48.5, "r²SCAN-D4": 43.1, "LC-ωPBE-D3(BJ)": 48.2, "ωB97M-V in C-PCM": 39.6}, "energy_without_thermal_terms_by_ωB97M-V_kJ_per_mol": -36.0, "note": "By ωB97M-V, with the thermal terms, it lies under a neighbouring minimum, and so is no barrier from that side.", "centre": "Si2", "centre's_charge": 1.96, "centre's_neighbours": [{"atoms": "Si2–O8", "group": "OH(Si), which leaves", "length_ang": 2.177, "bond_order": 0.24, "charge": -0.86, "hydrogen_bonds_accepted": 0}, {"atoms": "Si2–O1", "group": "OH", "length_ang": 1.665, "bond_order": 0.68, "charge": -0.85, "hydrogen_bonds_accepted": 1, "angle_from_the_leaving_atom": 81}, {"atoms": "Si2–O3", "group": "OH", "length_ang": 1.64, "bond_order": 0.75, "charge": -0.9, "hydrogen_bonds_accepted": 0, "angle_from_the_leaving_atom": 80}, {"atoms": "Si2–O4", "group": "O(Si)", "length_ang": 1.626, "bond_order": 0.72, "charge": -1.01, "hydrogen_bonds_accepted": 0, "angle_from_the_leaving_atom": 86}, {"atoms": "Si2–F9", "group": "F", "length_ang": 1.655, "bond_order": 0.57, "charge": -0.62, "hydrogen_bonds_accepted": 0, "angle_from_the_leaving_atom": 176}]}, {"point": "the products' complex", "molecules": "Si₃H₇O₅F + H₃O⁺ + 3 H₂O", "free_energy_at_25_C_kJ_per_mol": {"ωB97M-V": -1.5, "PBE0-D3(BJ)": -4.3, "r²SCAN-D4": -3.8, "LC-ωPBE-D3(BJ)": 3.8, "ωB97M-V in C-PCM": -3.5}, "energy_without_thermal_terms_by_ωB97M-V_kJ_per_mol": -69.4, "centre": "Si2", "centre's_charge": 2.02, "centre's_neighbours": [{"atoms": "Si2–O8", "group": "OH(Si), which leaves", "length_ang": 4.395, "bond_order": 0, "charge": -0.9, "hydrogen_bonds_accepted": 1}, {"atoms": "Si2–O1", "group": "OH", "length_ang": 1.642, "bond_order": 0.71, "charge": -0.87, "hydrogen_bonds_accepted": 1}, {"atoms": "Si2–O3", "group": "OH", "length_ang": 1.601, "bond_order": 0.82, "charge": -0.93, "hydrogen_bonds_accepted": 0}, {"atoms": "Si2–O4", "group": "O(Si)", "length_ang": 1.609, "bond_order": 0.74, "charge": -1.02, "hydrogen_bonds_accepted": 0}, {"atoms": "Si2–F9", "group": "F", "length_ang": 1.605, "bond_order": 0.63, "charge": -0.58, "hydrogen_bonds_accepted": 0}]}], "barrier": {"at_25_C_kJ_per_mol": {"ωB97M-V": 61.9, "PBE0-D3(BJ)": 65.1, "r²SCAN-D4": 60.9, "LC-ωPBE-D3(BJ)": 65.5, "ωB97M-V in C-PCM": 75.3}, "range_over_the_methods_kJ_per_mol": 14.4, "that_range_as_percent_of_ωB97M-V's_barrier": 23, "by_ωB97M-V_it_runs": "from the separate reactants to saddle 1", "its_parts_by_ωB97M-V_kJ_per_mol": {"energy_in_a_vacuum": 7.3, "the_continuum": -22.1, "zero_point_energy": 17.8, "thermal_enthalpy": -2.6, "minus_T_times_entropy": 61.5}, "the_same_rise_by_the_structures'_B3LYP-D4_kJ_per_mol": 62.8}, "rates": [{"celsius": 25, "barrier_by_ωB97M-V_kJ_per_mol": 61.9, "log10_of_the_rate_per_second_with_1_mol_per_L_of_etchant_with_its_parts_together": {"ωB97M-V": 1.9, "PBE0-D3(BJ)": 1.4, "r²SCAN-D4": 2.1, "LC-ωPBE-D3(BJ)": 1.3, "ωB97M-V in C-PCM": -0.4}}, {"celsius": 80, "barrier_by_ωB97M-V_kJ_per_mol": 73.4, "log10_of_the_rate_per_second_with_1_mol_per_L_of_etchant_with_its_parts_together": {"ωB97M-V": 2.0, "PBE0-D3(BJ)": 1.5, "r²SCAN-D4": 2.2, "LC-ωPBE-D3(BJ)": 1.5, "ωB97M-V in C-PCM": 0.0}}], "net_reaction": {"about": "That bond's reaction with the neutral reagent, between separate molecules in the continuum with no explicit water, each at 1 mol/L but for water, which is pure. Against eight measured equilibria, ωB97M-V's net reactions are 28 kJ/mol (109%) too favourable for the four in which HF replaces a borate's OH, and 6 (47%) off on average for the rest. Against the NBS tables (Wagman et al., J. Phys. Chem. Ref. Data 11, Suppl. 2, 1982), ωB97M-V in SMD hydrates a lone HF 14 kJ/mol (43%) too weakly, and a water 4 kJ/mol (16%) too strongly, which by itself makes the side with HF too high.", "smiles": "F + O[Si]1(O)O[SiH2]O[SiH2]O1 >> O[SiH2]O[SiH2]O[Si](O)(O)F", "free_energy_at_25_C_kJ_per_mol": {"ωB97M-V": -20.4, "PBE0-D3(BJ)": -22.1, "r²SCAN-D4": -27.4, "LC-ωPBE-D3(BJ)": -17.2, "CCSD(T)": -19.2, "ωB97M-V in C-PCM": -19.3}, "energy_without_thermal_terms_by_ωB97M-V_kJ_per_mol": -56.4}, "other_saddles_or_held_points": {"about": "These are the structures' own B3LYP-D4 energies, with no thermal terms, above the reactants' complex. None is on the paths above.", "list": [{"between": ["the products' complex", "intermediate 1"], "is_a_saddle": true, "energy_kJ_per_mol": 28.2, "changing_bonds_ang": ["Si–O 1.90", "O–H 1.25", "O–H 1.17"]}, {"between": ["the products' complex", "an adduct"], "is_a_saddle": true, "energy_kJ_per_mol": 42.4, "changing_bonds_ang": ["O–H 1.06", "Si–O 1.90", "O–H 1.18", "O–H 1.24", "O–H 1.43"]}, {"between": ["the reactants' complex", "an adduct"], "is_a_saddle": true, "energy_kJ_per_mol": 49.1, "changing_bonds_ang": ["O–H 1.46", "Si–F 2.16", "F–H 1.33", "O–H 1.06", "O–H 1.48", "O–H 1.04", "O–H 1.07"]}]}, "starts_in_the_search": 9809, "series": ["Si(OH)₂ in a ring of O and SiH₂, in which what changes is the ring's size", "Si(OH)₂–O in the ring Si(OH)₂O(SiH₂O)₂ with each etchant"], "structures_ang": {"the separate cluster": ["O 1.630 1.634 1.408", "Si 0.317 0.715 1.139", "O -0.512 0.855 2.529", "O 0.708 -0.841 0.806", "Si 0.437 -1.855 -0.472", "O -0.431 -0.987 -1.577", "Si -1.015 0.557 -1.584", "O -0.547 1.238 -0.152", "H 2.289 1.741 0.706", "H -1.347 0.377 2.639", "H -0.353 -3.014 -0.019", "H 1.727 -2.257 -1.061", "H -0.416 1.307 -2.703", "H -2.487 0.531 -1.656"], "the reactants' complex": ["O 1.422 0.570 -0.984", "Si 1.407 -0.448 0.307", "O 1.192 0.438 1.631", "O 0.198 -1.559 0.111", "Si 0.212 -3.222 -0.030", "O 1.781 -3.687 0.147", "Si 3.203 -2.882 0.381", "O 2.804 -1.275 0.398", "F -1.243 1.283 2.147", "O -0.768 3.567 0.924", "O -2.229 -0.144 0.538", "O -0.329 2.542 -1.314", "O -2.596 1.250 -1.698", "H -1.194 2.075 -1.537", "H 0.296 0.785 1.883", "H -0.612 -3.794 1.049", "H -0.274 -3.591 -1.371", "H 4.118 -3.144 -0.743", "H 3.782 -3.259 1.682", "H 1.651 0.221 -1.862", "H -1.812 0.559 1.313", "H -0.953 2.771 1.487", "H 0.009 3.997 1.314", "H -1.500 -0.769 0.317", "H -2.421 0.369 -0.302", "H -0.472 3.006 -0.374", "H 0.362 1.824 -1.199", "H -2.650 0.702 -2.500", "H -3.385 1.818 -1.715"], "saddle 1": ["O -0.654 -1.978 0.298", "Si -1.757 -0.740 0.525", "O -3.356 -1.064 0.707", "O -1.414 -0.493 2.153", "Si -0.611 0.611 3.036", "O 0.115 1.651 1.950", "Si -0.407 1.999 0.410", "O -1.293 0.718 -0.098", "F -2.192 -1.166 -1.483", "O 1.658 -0.006 -2.273", "O -0.834 -0.098 -3.115", "O 2.702 0.432 1.715", "O 1.858 -1.275 0.022", "H -0.765 -2.445 -0.545", "H -3.821 -1.270 -0.118", "H 0.459 -0.015 3.835", "H -1.545 1.375 3.888", "H 0.782 2.175 -0.443", "H -1.256 3.206 0.429", "H -1.459 -0.598 -2.363", "H 1.900 0.928 -2.137", "H 1.819 -0.800 -0.868", "H 2.278 -0.338 -2.945", "H -0.864 -0.605 -3.946", "H 0.129 -0.077 -2.806", "H 3.445 0.941 1.354", "H 1.983 1.080 1.858", "H 2.191 -0.589 0.724", "H 0.910 -1.559 0.234"], "intermediate 1": ["O 1.633 -0.573 -0.390", "Si 1.192 -0.177 1.209", "O 0.166 -1.149 2.122", "O 1.835 1.192 1.893", "Si 1.622 2.806 1.997", "O 0.111 3.135 1.415", "Si -0.982 2.077 0.774", "O -0.225 0.645 0.513", "F 2.541 -1.099 1.744", "O -1.834 -0.897 -0.819", "O 0.935 0.360 -2.544", "O -1.755 -2.690 0.939", "O -0.880 -1.396 -3.235", "H 1.231 -0.019 -1.567", "H 0.653 -1.772 2.683", "H 1.704 3.229 3.409", "H 2.622 3.511 1.170", "H -2.099 1.913 1.730", "H -1.472 2.603 -0.517", "H 2.449 -1.089 -0.475", "H -1.888 -1.716 -0.174", "H -1.149 -0.281 -0.383", "H -1.496 -1.175 -1.723", "H 0.508 1.228 -2.428", "H 0.238 -0.276 -2.906", "H -1.098 -2.182 1.480", "H -2.560 -2.740 1.479", "H -0.516 -2.277 -3.430", "H -1.488 -1.191 -3.966"], "saddle 2": ["O 1.585 0.212 1.092", "Si 1.716 0.148 -0.590", "O 1.244 -1.234 -1.401", "O 2.133 1.512 -1.418", "Si 1.554 2.871 -2.118", "O 0.085 3.167 -1.414", "Si -0.730 2.175 -0.387", "O -0.105 0.641 -0.608", "F 3.331 -0.362 -0.495", "O -1.887 -1.005 -0.632", "O -0.214 -1.290 2.188", "O -0.212 -2.966 0.208", "O -2.645 -0.353 1.921", "H 2.421 0.032 1.552", "H 1.997 -1.767 -1.700", "H 2.462 3.997 -1.837", "H 1.368 2.666 -3.568", "H -0.514 2.625 1.001", "H -2.159 2.120 -0.741", "H -0.944 -0.210 -0.646", "H -1.486 -1.890 -0.458", "H -2.378 -0.795 0.201", "H -1.138 -0.876 2.157", "H -0.220 -2.055 1.516", "H 0.459 -0.619 1.813", "H -0.059 -3.923 0.215", "H 0.448 -2.562 -0.401", "H -3.318 -0.843 2.422", "H -2.796 0.585 2.125"], "intermediate 2": ["O 1.727 0.215 0.976", "Si 1.831 0.084 -0.688", "O 1.174 -1.208 -1.468", "O 2.153 1.459 -1.512", "Si 1.601 2.914 -2.014", "O 0.194 3.205 -1.198", "Si -0.730 2.210 -0.275", "O -0.128 0.674 -0.596", "F 3.403 -0.477 -0.687", "O -1.929 -1.196 -0.612", "O -0.197 -0.946 2.281", "O -0.503 -3.093 0.816", "O -2.409 0.191 1.717", "H 2.561 0.039 1.442", "H 1.808 -1.904 -1.695", "H 2.581 3.959 -1.666", "H 1.330 2.874 -3.464", "H -0.540 2.557 1.142", "H -2.137 2.248 -0.704", "H -0.798 -0.090 -0.664", "H -2.313 -1.448 -1.466", "H -1.511 -2.005 -0.239", "H -1.090 -0.450 2.124", "H -0.283 -1.828 1.790", "H 0.539 -0.435 1.804", "H -0.882 -3.887 1.227", "H 0.316 -3.385 0.383", "H -2.628 -0.319 0.908", "H -3.139 0.042 2.339"], "saddle 3": ["O 1.749 0.223 0.962", "Si 1.909 0.074 -0.689", "O 1.206 -1.197 -1.450", "O 2.171 1.451 -1.514", "Si 1.603 2.905 -2.008", "O 0.225 3.215 -1.157", "Si -0.740 2.231 -0.260", "O -0.174 0.697 -0.595", "F 3.469 -0.478 -0.685", "O -1.976 -1.225 -0.603", "O -0.196 -0.939 2.256", "O -0.498 -3.100 0.816", "O -2.417 0.177 1.703", "H 2.569 0.071 1.460", "H 1.814 -1.914 -1.686", "H 2.600 3.947 -1.700", "H 1.295 2.847 -3.450", "H -0.558 2.568 1.162", "H -2.143 2.335 -0.698", "H -0.832 -0.064 -0.659", "H -2.384 -1.482 -1.444", "H -1.541 -2.029 -0.241", "H -1.093 -0.447 2.101", "H -0.278 -1.824 1.768", "H 0.537 -0.427 1.778", "H -0.870 -3.890 1.240", "H 0.319 -3.395 0.379", "H -2.624 -0.335 0.890", "H -3.143 0.009 2.324"], "the products' complex": ["O 2.551 -0.840 0.736", "Si 2.383 0.032 -0.645", "O 1.480 -0.771 -1.695", "O 1.876 1.517 -0.292", "Si 1.158 2.952 -0.638", "O -0.234 2.689 -1.452", "Si -1.784 2.145 -1.426", "O -1.935 0.830 -0.447", "F 3.836 0.167 -1.314", "O -1.017 -1.531 -1.271", "O 0.370 -1.422 2.159", "O -1.021 -3.232 0.882", "O -0.878 0.745 2.052", "H 3.200 -0.552 1.400", "H 0.538 -1.059 -1.524", "H 0.884 3.623 0.647", "H 2.052 3.740 -1.507", "H -2.650 3.192 -0.851", "H -2.147 1.801 -2.816", "H -1.638 -0.063 -0.782", "H -1.445 -1.915 -2.052", "H -1.080 -2.210 -0.556", "H -0.182 -0.523 2.128", "H -0.164 -2.146 1.695", "H 1.205 -1.271 1.629", "H -0.572 -4.087 0.772", "H -1.881 -3.439 1.284", "H -1.325 0.813 1.169", "H -1.582 0.815 2.716"]}, "run_times": ["search by a learned potential (OrbMol-v2) plus a model of solvation (29 atoms): 898 s on 32 vCPUs (AMD EPYC).", "convergence of saddles, with the descents to their ends, by B3LYP-D4 in C-PCM water, in PySCF, 7 runs (29 atoms): 644 to 4,793 s each on 16 vCPUs (AMD EPYC, Intel Xeon).", "relaxation of the lowest candidates by B3LYP-D4 in C-PCM water, in PySCF, 6 runs (29 atoms): 40 to 638 s each on 16 vCPUs (AMD EPYC, Intel Xeon).", "vibrations by B3LYP-D4 in C-PCM water, in PySCF, 7 runs (29 atoms): 643 to 1,249 s each on 32 vCPUs (AMD EPYC, Intel Xeon).", "def2-TZVPD single points in PySCF, in four functionals in SMD water, and in ωB97M-V also in C-PCM and a vacuum, 8 runs (29 atoms): 565 to 854 s each on 8 vCPUs (AMD EPYC, Intel Xeon).", "search by a learned potential (OrbMol-v2) plus a model of solvation, 4 runs (14 to 16 atoms): 96 to 392 s each on 16 vCPUs (AMD EPYC, Intel Xeon).", "relaxation of the lowest candidates by B3LYP-D4 in C-PCM water, in PySCF, 2 runs (14 to 16 atoms): 115 to 287 s each on 8 vCPUs (AMD EPYC, Intel Xeon).", "vibrations by B3LYP-D4 in C-PCM water, in PySCF, 2 runs (14 to 16 atoms): 156 to 163 s each on 16 vCPUs (AMD EPYC).", "relaxation of the lowest candidates by B3LYP-D4 in C-PCM water, in PySCF, 6 runs (2 to 15 atoms): 12 to 165 s each on 4 vCPUs (AMD EPYC, Intel Xeon).", "vibrations by B3LYP-D4 in C-PCM water, in PySCF, 2 runs (2 to 15 atoms): 7 to 311 s each on 4 vCPUs (AMD EPYC).", "search by a learned potential (OrbMol-v2) plus a model of solvation (2 atoms): 11 s on 4 vCPUs (AMD EPYC).", "def2-TZVPD single points in PySCF, in four functionals in SMD water, and in ωB97M-V also in C-PCM and a vacuum, 4 runs (2 to 16 atoms): 11 to 259 s each on 4 vCPUs (AMD EPYC)."]}